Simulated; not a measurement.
{"formula": "MnNi5Se", "space_group": "P4/mmm", "property": "relaxed structure and formation energy", "method": {"name": "r²SCAN", "program": "dft", "known_error": "On magnetic metals in our tests, it missed measured formation enthalpies by 0.08 eV per atom and volumes by 2% on average. Its competing phases and elements may have used any of our builds. Put on one zero, their energies agreed within 0.13 meV per atom in nine of ten, but about one magnetic run in fifty ended in another state."}, "notes": ["A learned potential took the relaxation's first steps, and DFT finished it. No distortion of lower symmetry was looked for, except any that an order of spins or orbitals brings, so the crystal may be unstable against one.", "The hull is built from a list of measured and predicted phases of these elements, in the same method. Most of those were relaxed by a learned potential and then loosely by DFT, which in a few left the potential's cell as it was.", "In our tests the cohesive energies of 22 transition metals missed by 0.4 eV per atom on average, and a compound carries its elements' errors in proportion.", "The states at the Fermi level are averaged over about 0.1 eV.", "A label such as Ni1 counts that element's sites, in the structure's order.", "Our list of phases has no other structure of this formula, so none was compared.", "r²SCAN can give a metal moments that are too large, or that the real one lacks, and can choose the wrong order."], "structure": {"cell": {"a": 3.582, "c": 6.731}, "sites": [["Mn", "1a", 0, 0, 0], ["Ni", "1c", 0.5, 0.5, 0], ["Ni", "4i", 0, 0.5, 0.2636], ["Se", "1d", 0.5, 0.5, 0.5]], "relaxed_in": "r²SCAN", "before_relaxation": {"source": "a calculated one from the Alexandria database", "space_group": "P4/mmm", "cell": {"a": 3.623, "c": 6.677}, "sites": [["Mn", "1a", 0, 0, 0], ["Ni", "1c", 0.5, 0.5, 0], ["Ni", "4i", 0, 0.5, 0.2658], ["Se", "1d", 0.5, 0.5, 0.5]]}}, "values": {"formation_energy_eV_per_atom": -0.122, "energy_above_hull_meV_per_atom": 147, "cohesive_energy_eV_per_atom": 4.27, "band_gap_eV": 0.0, "states_at_fermi_level_per_eV_per_atom": 0.45, "unenhanced_sommerfeld_coefficient_mJ_per_K2_per_mol_of_atoms": 1.05, "density_g_per_cm3": 8.22, "volume_Å3_per_atom": 12.34, "magnetic_order": "antiferromagnetic", "kind_of_order_is_decided_in_this_method": true, "net_moment_μB_per_formula_unit": 0.0, "dimensions_of_bonding": 3, "is_polar": false, "nearest_neighbours_Å": {"Ni–Se": 2.4, "Mn–Ni": 2.52, "Ni–Ni": 2.52}, "neighbours": {"Mn": "12 Ni (8 at 2.52 and 4 at 2.53 Å) [cuboctahedron]", "Ni1": "8 Ni at 2.52 Å and 4 Mn at 2.53 Å [cuboctahedron]", "Ni2": "2 Se at 2.40 Å, 2 Mn at 2.52 Å and 6 Ni (2 at 2.52 and 4 at 2.53 Å)", "Se": "8 Ni at 2.40 Å [distorted SeNi₈ cube]"}, "shortest_distances_of_other_pairs_Å": {"Mn–Mn": 3.58}, "lowest_mixture_of_other_formulas": [{"formula": "Ni", "share_of_atoms": 0.714}, {"formula": "MnSe", "space_group": "F-43m", "share_of_atoms": 0.286, "formation_energy_eV_per_atom": -0.94, "structure_is_from": "the Materials Project"}], "energy_above_that_mixture_meV_per_atom": 147}, "notes_on_the_results": {"notes": ["The formation energy is relative to antiferromagnetic δ-Mn (lower in r²SCAN than its usual form), ferromagnetic fcc Ni and trigonal Se.", "The MnSe in the mixture lies 40 meV per atom below its usual form, which is in space group Fm-3m (COD 1541251)."]}, "run_times": {"relaxation_and_ground_state": ["The learned potential PET-OMat, first guess at the structure, which DFT may not use (7 atoms): 11 s on 4 vCPUs (Intel Xeon).", "r²SCAN single point, 8 runs (spin-polarised): from 8 s (7 atoms, 100 k-points) to 35 s (7 atoms, 980 k-points) on 4 vCPUs (Intel Xeon), summing to 2.9 min.", "r²SCAN single point, 4 runs (spin-polarised): from 12 s (14 atoms, 256 k-points, light settings) to 22 s (14 atoms, 512 k-points) on 16 vCPUs (Intel Xeon), summing to 68 s.", "r²SCAN relaxation, 3 runs (spin-polarised): from 15 s (7 atoms, 432 k-points, 9 steps) to 36 s (7 atoms, 980 k-points, 6 steps) on 16 vCPUs (Intel Xeon), summing to 79 s.", "r²SCAN single point with band energies (14 atoms, 512 k-points, bands at 141 k-points, spin-polarised): 25 s on 16 vCPUs (Intel Xeon).", "Together these used 58 vCPU-minutes."]}}